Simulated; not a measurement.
{"formula": "Ca2CrNi3P4", "space_group": "P-4m2", "property": "magnetic ground state among collinear orders", "method": {"name": "r²SCAN", "program": "dft", "known_error": "On metals of V to Ni other than oxides and halides in our tests, it told rightly whether a magnet has a net moment or is an antiferromagnet in 82 of 96, made strong magnets' net moments 14% too large on average, and gave moments to 13 of 22 that have no magnetic order. Its competing phases and elements may have used any of our builds. Put on one zero, their energies agreed within 0.13 meV per atom in nine of ten, but about one magnetic run in fifty ended in another state."}, "notes": ["The moments are spins alone, and a site's is that within a sphere whose radius is about 0.4 of its atom's shortest bond.", "A label such as Ni1 counts that element's sites, in the structure's order.", "The polarisation is averaged over about 0.1 eV.", "Moments that are too large can reverse the polarisation's sign, as they do in iron.", "r²SCAN puts the magnetic metals Cr, Fe and Co too low in energy beside many of their compounds, so one that has been made can seem unstable, most of all where that element is among its competing phases.", "In our tests r²SCAN made most magnetic metals' net moments too large, a few by over half. A weak moment can be several times too large, and even a large one may not be real."], "caution": "Some of these results are doubtful; see the notes after them.", "values": {"magnetic_order": "ferrimagnetic", "kind_of_order_is_decided_in_this_method": true, "net_moment_μB_per_formula_unit": 2.62, "magnetisation_T": 0.21, "site_moments_μB": {"Ca": 0.03, "Cr": 2.69, "Ni1": -0.43, "P3": -0.1}, "spin_polarisation_at_fermi_level_percent": 49, "list_of_orders": [{"order": "parallel spins on Cr with Ni1 opposed", "energy_meV_per_magnetic_atom": 0}, {"order": "spins opposed in none of the Cr–Cr pairs at 3.96 Å and all at 9.49 Å", "energy_meV_per_magnetic_atom": 4.1}, {"order": "spins opposed in 1/4 of the Cr–Cr pairs at 3.96 Å and none at 9.49 Å", "energy_meV_per_magnetic_atom": 15.3}, {"order": "spins opposed in half of the Cr–Cr pairs at 3.96 Å and none at 9.49 Å", "energy_meV_per_magnetic_atom": 35}, {"order": "spins opposed in all of the Cr–Cr pairs at 3.96 Å and none at 9.49 Å", "energy_meV_per_magnetic_atom": 245}]}, "structure": {"cell": {"a": 3.958, "c": 9.491}, "sites": [["Ca", "2g", 0, 0.5, 0.2627], ["Cr", "1a", 0, 0, 0], ["Ni", "1b", 0.5, 0.5, 0], ["Ni", "2g", 0, 0.5, 0.6137], ["P", "1c", 0.5, 0.5, 0.5], ["P", "1d", 0, 0, 0.5], ["P", "2g", 0, 0.5, 0.8582]], "relaxed_in": "r²SCAN", "starting_structure": "a calculated one from the Alexandria database"}, "ground_state": {"method": "r²SCAN", "program": "dft", "energy_above_hull_meV_per_atom": 47}, "notes_on_the_results": {"notes": ["By their coarse meshes of k-points, the list's energies can be several meV off.", "This is the lowest state found from nine collinear starts. The list's distances and energies, per Cr, are from rougher runs with fewer k-points, on the structure relaxed from parallel spins. With the two compared states relaxed and with the full k-points, the best other state of short period whose large spins aren't parallel lies 8.4 meV per Cr higher. An order that turns over less often, as with two layers up and two down, or unevenly, as with one spin in four, lies closer to parallel spins, at +7.3 meV per Cr with the full k-points, but isn't counted as the best other state. The list leaves out further states, from +40 up."]}}